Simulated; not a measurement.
{"formula": "AlSiP3", "space_group": "Pnma", "property": "spin–orbit splittings at the band edges", "method": {"name": "r²SCAN with spin–orbit coupling", "program": "dft", "known_error": "In our tests on 11 semiconductors with no atom heavier than tellurium, r²SCAN's split-off energies were typically 5% under the measured ones (in Carrier and Wei, arXiv:cond-mat/0403409), while its gaps are usually too narrow, and its spin splittings have had only one test against measurement (Sakano et al., arXiv:1205.3005)."}, "notes": ["The bands, and so the gap, were made self-consistent with spin–orbit coupling, with no atom moved.", "The crystal has an inversion, which with time reversal keeps every level twofold, so no band's spins are split.", "Coordinates of k are in the reciprocal axes of the conventional cell."], "structure": {"cell": {"a": 5.887, "b": 9.886, "c": 6.113}, "sites": [["Al", "4a", 0, 0, 0], ["Si", "4c", 0.0001, 0.25, 0.4378], ["P", "4c", 0.1136, 0.25, 0.0878], ["P", "8d", 0.1101, 0.0588, 0.6069]], "relaxed_in": "r²SCAN", "starting_structure": "a measured one from the Crystallography Open Database"}, "values": {"r²SCAN_gap_without_the_coupling_eV": 0.52, "r²SCAN_gap_with_the_coupling_eV": 0.52, "valence_top_at": "near k = (0, 0.41, 0)", "conduction_bottom_at": "zone-boundary point k = (0.5, 0, 0.5)", "valence_spin_splitting_meV": 0, "valence_spin_splitting_coefficient_α_eV_Å": 0, "conduction_spin_splitting_meV": 0, "conduction_spin_splitting_coefficient_α_eV_Å": 0}, "ground_state": {"method": "r²SCAN", "program": "dft", "energy_above_hull_meV_per_atom": 12, "magnetic_order": "none"}, "notes_on_the_results": {"notes": ["Without the coupling, neither edge is a threefold level that lies clear of the other bands, so no split-off energy is given.", "The remaining notes are on the crystal's structure and ground state.", "At its size, the gap in r²SCAN is typically 20 to 40% too narrow, by our tests, and can be under half the real one."]}, "run_times": {"this_property": ["r²SCAN+SOC single point with band energies (20 atoms, 48 k-points, with a search for the band edges): 3.1 min on 16 vCPUs (AMD EPYC)."]}}